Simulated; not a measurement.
{"material": "amorphous SiO₂/largely crystalline HfO₂ with an oxide layer of Ti, at 10.9×10¹⁴ cations/cm²", "family": "thinner and thicker dipole layers between amorphous silica and largely crystalline hafnia", "design": {"dopant": "Ti", "codopant": null, "share": 50, "cations": 12}, "added_cations_1e14_per_cm2": {"Ti": 10.88}, "method": "Learned potentials made this structure. NEP89 quenched the two films, and PET-MAD relaxed them, and then, with every mass set to 25 u, melted the middle of the stack at 5000 K, held it at 3200 K for 4.5 ps, cooled it to 1400 K in 9 ps and then to 100 K, and relaxed it. r²SCAN at 500 eV (PAW, Γ point, dipole correction) then relaxed it for up to 12 steps, towards 0.12 eV/Å. Atoms tagged 0 stayed where the potentials put them, and those tagged 2 moved as one body. The undoped stacks' and crystalline oxides' values were calculated beforehand in the DFT code, with the same PAW files. A threshold shift is the vacuum step of a blank, which is the same stack with a layer of HfO₂, less this stack's. The blank's layer has as many cations as this one. What HSE06 adds to the blank is taken from a blank with eight. No cell was tested for whether bonds still join the silica to the hafnia.", "check_against_measurements": "At this dose the method failed its check. With La, Al and Y, mean shifts from the blank were 0.37 V off, where predicting no shift gives 0.29, though the three came out in the measured order. From the stack with no layer, which wasn't the check's zero, they were 0.20 V off. The measured values were interpolated or scaled from other doses, and the other elements and quantities are unchecked at this one. Measured with Ti alone, in other stacks: about +0.25 V for 1 nm of its oxide (Maeng et al., Applied Physics Letters 96, 082905, 2010).", "limits": "There is no silicon channel, gate metal or fixed charge, and the layer was put at the interface by hand. The potentials have no explicit long-range electrostatics. PET-MAD's energies favour large dipoles more than r²SCAN's do, so it probably exaggerates differences between layers. The slab's free faces can set its gap. The melt's height is fixed by an assumed volume for each oxide, which the added thickness mostly repeats.", "note": "This is one small glass. Its step scatters from glass to glass by 0.6 to 1.2 V, depending on the layer, so only the mean of many is a prediction. A state's shares are as the DFT code divides it among the atoms, and another division would give other shares.", "zero_of_the_shifts": "The blank only adds HfO₂ to HfO₂, which should shift nothing, yet its vacuum step lies 0.41 ± 0.05 V from that of the stack with no layer, for an unknown cause. So the zero of these shifts is unsure by about that much, and those from the blank were mostly more negative than the measured ones. This layer's mean shift is negative from the blank and positive from the stack with no layer, so the calculation doesn't show which way it moves a threshold.", "threshold_shift_of_all_cells_V": {"mean": -0.198, "standard_error": 0.073, "cells": 126, "mean_from_the_stack_with_no_layer": 0.211}, "r2SCAN": {"vacuum_step_hafnia_less_silica_eV": -1.394, "slab_gap_eV": 3.208, "highest_filled_state_shares": {"O": 0.94, "Si": 0.0, "Hf": 0.05, "Ti": 0.01}, "lowest_empty_state_shares": {"O": 0.21, "Si": 0.0, "Hf": 0.01, "Ti": 0.77}, "threshold_shift_V": -1.152, "largest_force_left_eV_per_angstrom": 0.069, "dopants": {"Ti": {"effective_coordination_number": 4.41, "oxygen_bond_angstrom": 1.871, "share_of_its_oxygens_on_Si": 0.36, "share_of_its_oxygens_on_Hf": 0.28}}, "Si_O_Si_bridges": 41, "oxygens_on_one_Si": 14, "O_O_bonds": 0}, "structure_from_the_learned_potentials": {"cell_angstrom": [10.5, 10.5, 30.0], "elements": "O O Si O O O O Si Si O O Si O O O Si O O Si Si Si O O Si O O O Si O O Si Si O O O O O Si Si O O O Si Si O O Si O O Si O O O O O O O O O Si O Si Si O O O O Si Si O O Si Hf O O O Hf Hf O O O Hf O Hf O Hf Hf O O Hf Hf O O O O Hf O O O O Hf Hf O Hf Hf O O O O O O O O O Hf Hf Hf Hf O O O O O Hf O O Hf O O O O Hf O O O Hf Hf O O O Hf O O O O O O O O Ti O O O O O Ti O O Ti O Ti O O Ti Ti O O Ti O O Ti Ti O Ti Ti Ti O O O O", "tags": "100010111010110001101101111100110011101101010001000101011110010100001000112212121111212222222122211212122112112211121222122111111112122211221221111111111111111111111111111111111111", "positions_angstrom": [[9.59, 2.225, 10.895], [0.514, 7.755, 7.982], [7.578, 5.099, 6.02], [5.448, 2.96, 7.374], [10.426, 10.197, 10.695], [6.96, 9.418, 5.803], [9.337, 7.985, 11.629], [8.095, 1.897, 11.46], [2.601, 0.578, 9.392], [1.35, 4.02, 5.436], [0.194, 2.298, 13.884], [0.034, 3.964, 6.42], [1.287, 1.534, 9.482], [8.212, 3.743, 19.166], [3.249, 5.728, 5.666], [6.077, 6.374, 8.274], [7.47, 6.648, 5.446], [9.656, 6.336, 9.5], [10.298, 1.102, 9.956], [3.808, 7.034, 6.43], [5.437, 2.791, 10.859], [7.035, 3.071, 11.071], [5.039, 7.69, 5.601], [1.233, 0.874, 16.535], [2.475, 6.157, 12.632], [5.876, 9.229, 9.914], [5.395, 1.238, 10.445], [4.892, 4.022, 13.466], [6.71, 7.757, 7.707], [0.316, 5.029, 7.612], [6.428, 0.209, 9.751], [2.891, 9.12, 11.688], [4.504, 6.445, 7.804], [2.979, 3.756, 7.507], [7.74, 0.504, 10.67], [2.922, 0.02, 10.866], [7.1, 9.618, 16.925], [4.164, 3.02, 8.331], [9.389, 6.444, 11.087], [9.99, 9.992, 13.254], [4.05, 3.232, 5.183], [1.667, 5.831, 9.842], [5.555, 2.891, 5.768], [10.397, 9.169, 11.916], [9.461, 0.794, 8.614], [3.743, 1.508, 8.74], [9.966, 0.881, 7.085], [3.83, 8.016, 10.949], [0.534, 10.145, 6.772], [2.902, 4.169, 5.916], [2.411, 9.718, 8.511], [5.931, 6.587, 9.884], [6.595, 4.036, 5.256], [4.654, 3.002, 12.237], [0.008, 2.388, 6.808], [6.199, 7.929, 12.146], [3.787, 6.724, 15.995], [5.306, 5.405, 12.758], [1.391, 8.538, 11.868], [0.559, 6.25, 8.623], [9.084, 4.483, 5.854], [5.434, 7.924, 10.715], [1.488, 8.949, 7.426], [4.709, 3.697, 9.71], [8.576, 0.774, 6.274], [6.12, 1.372, 5.593], [6.996, 5.216, 7.556], [7.029, 0.372, 6.529], [1.583, 5.382, 11.473], [2.605, 8.134, 6.54], [6.599, 0.377, 8.153], [6.583, 7.89, 6.083], [1.794, 2.039, 19.534], [3.016, 8.786, 20.933], [6.5, 5.478, 24.809], [1.581, 0.23, 23.003], [4.358, 3.789, 20.72], [2.692, 8.977, 23.284], [8.142, 1.972, 21.131], [9.357, 3.728, 22.804], [1.186, 4.78, 14.914], [1.75, 5.38, 19.457], [10.308, 0.332, 15.933], [9.599, 3.692, 20.601], [4.057, 1.98, 24.773], [1.925, 9.273, 19.255], [0.105, 0.227, 24.39], [4.111, 0.231, 22.809], [9.306, 1.98, 24.764], [2.694, 1.98, 23.293], [7.942, 5.477, 23.281], [9.304, 5.483, 24.76], [6.501, 8.973, 24.809], [2.944, 2.075, 21.213], [1.248, 1.978, 24.817], [5.356, 0.224, 24.394], [4.108, 3.727, 22.809], [1.051, 5.712, 17.445], [8.486, 0.933, 18.766], [6.827, 3.725, 23.002], [4.566, 7.293, 20.733], [5.355, 7.225, 24.387], [0.05, 5.674, 11.889], [5.355, 3.726, 24.394], [7.943, 1.977, 23.286], [0.498, 3.677, 18.853], [2.974, 5.466, 21.163], [1.578, 3.728, 23.003], [8.222, 5.533, 21.129], [5.548, 9.021, 21.011], [9.355, 7.227, 22.797], [6.828, 0.226, 22.999], [1.344, 2.502, 16.402], [4.243, 8.73, 17.769], [6.863, 2.148, 19.472], [0.103, 3.728, 24.392], [10.298, 7.406, 17.594], [2.692, 5.48, 23.287], [1.247, 5.48, 24.811], [9.359, 0.232, 22.802], [0.576, 9.912, 20.463], [4.106, 7.225, 22.803], [6.5, 1.974, 24.813], [4.576, 0.184, 20.727], [0.171, 1.971, 20.737], [0.8, 7.389, 19.562], [9.348, 0.233, 20.65], [5.514, 2.01, 20.978], [2.972, 3.69, 19.208], [0.27, 5.327, 20.878], [5.578, 0.711, 13.575], [0.103, 7.227, 24.384], [8.547, 8.911, 21.067], [1.574, 7.228, 22.992], [4.058, 8.976, 24.759], [7.942, 8.976, 23.279], [6.984, 5.454, 19.385], [2.856, 1.722, 13.817], [6.826, 7.227, 22.992], [1.249, 8.974, 24.809], [9.579, 7.109, 20.71], [9.307, 8.978, 24.754], [4.056, 5.48, 24.764], [6.488, 5.795, 17.209], [1.087, 0.636, 18.138], [3.417, 9.501, 13.163], [5.72, 3.784, 19.106], [5.933, 7.212, 19.144], [3.509, 4.272, 14.271], [7.936, 5.702, 16.042], [9.07, 7.062, 16.125], [9.578, 9.214, 18.024], [8.014, 5.749, 11.533], [5.573, 5.476, 20.952], [8.121, 1.17, 15.555], [6.819, 6.345, 12.727], [1.823, 7.712, 14.824], [9.201, 4.294, 16.35], [2.915, 8.529, 16.018], [8.093, 1.686, 13.08], [9.557, 0.996, 14.191], [2.456, 0.05, 15.853], [7.388, 6.081, 14.401], [8.7, 0.002, 17.185], [5.44, 10.208, 17.123], [1.612, 8.473, 17.37], [5.725, 0.545, 18.84], [4.777, 6.937, 17.657], [3.156, 0.396, 19.316], [3.515, 6.502, 18.905], [3.959, 0.268, 14.308], [6.543, 1.716, 14.682], [6.077, 3.466, 14.434], [2.492, 6.041, 14.465], [1.86, 3.162, 13.657], [0.444, 4.139, 16.655], [5.377, 1.254, 16.088], [4.573, 9.39, 15.492], [8.843, 6.596, 18.891], [1.846, 3.815, 11.92]]}, "structure_after_r2SCAN": {"cell_angstrom": [10.5, 10.5, 30.0], "elements": "O O Si O O O O Si Si O O Si O O O Si O O Si Si Si O O Si O O O Si O O Si Si O O O O O Si Si O O O Si Si O O Si O O Si O O O O O O O O O Si O Si Si O O O O Si Si O O Si Hf O O O Hf Hf O O O Hf O Hf O Hf Hf O O Hf Hf O O O O Hf O O O O Hf Hf O Hf Hf O O O O O O O O O Hf Hf Hf Hf O O O O O Hf O O Hf O O O O Hf O O O Hf Hf O O O Hf O O O O O O O O Ti O O O O O Ti O O Ti O Ti O O Ti Ti O O Ti O O Ti Ti O Ti Ti Ti O O O O", "tags": "100010111010110001101101111100110011101101010001000101011110010100001000112212121111212222222122211212122112112211121222122111111112122211221221111111111111111111111111111111111111", "positions_angstrom": [[9.654, 2.158, 10.903], [0.514, 7.755, 7.982], [7.578, 5.099, 6.02], [5.448, 2.96, 7.374], [10.424, 10.083, 10.628], [6.96, 9.418, 5.803], [9.405, 7.869, 11.682], [8.15, 1.859, 11.442], [2.63, 0.557, 9.404], [1.35, 4.02, 5.436], [0.352, 2.217, 13.822], [0.034, 3.964, 6.42], [1.304, 1.486, 9.507], [8.54, 3.537, 19.017], [3.249, 5.728, 5.666], [6.077, 6.374, 8.274], [7.47, 6.648, 5.446], [9.676, 6.32, 9.504], [10.323, 1.027, 9.952], [3.808, 7.034, 6.43], [5.499, 2.755, 10.818], [7.099, 3.028, 11.028], [5.039, 7.69, 5.601], [1.481, 0.713, 16.427], [2.583, 6.038, 12.546], [5.935, 9.188, 9.913], [5.426, 1.205, 10.414], [5.045, 3.928, 13.456], [6.71, 7.757, 7.707], [0.316, 5.029, 7.612], [6.466, 0.171, 9.747], [2.955, 9.065, 11.666], [4.504, 6.445, 7.804], [2.979, 3.756, 7.507], [7.773, 0.463, 10.675], [2.971, -0.02, 10.868], [7.336, 9.413, 16.767], [4.164, 3.02, 8.331], [9.452, 6.346, 11.095], [10.074, 9.922, 13.206], [4.05, 3.232, 5.183], [1.696, 5.804, 9.804], [5.555, 2.891, 5.768], [10.454, 9.08, 11.877], [9.461, 0.794, 8.614], [3.743, 1.508, 8.74], [9.966, 0.881, 7.085], [3.881, 7.971, 10.905], [0.534, 10.145, 6.772], [2.902, 4.169, 5.916], [2.411, 9.718, 8.511], [5.965, 6.551, 9.885], [6.595, 4.036, 5.256], [4.752, 2.953, 12.212], [0.008, 2.388, 6.808], [6.247, 7.888, 12.147], [4.033, 6.563, 15.837], [5.417, 5.344, 12.792], [1.456, 8.481, 11.835], [0.559, 6.25, 8.623], [9.084, 4.483, 5.854], [5.486, 7.888, 10.717], [1.488, 8.949, 7.426], [4.738, 3.681, 9.707], [8.576, 0.774, 6.274], [6.12, 1.372, 5.593], [6.996, 5.216, 7.556], [7.029, 0.372, 6.529], [1.654, 5.281, 11.41], [2.605, 8.134, 6.54], [6.599, 0.377, 8.153], [6.583, 7.89, 6.083], [2.123, 1.834, 19.383], [3.364, 8.582, 20.785], [6.87, 5.264, 24.65], [1.951, 0.016, 22.844], [4.695, 3.589, 20.556], [3.062, 8.762, 23.126], [8.49, 1.768, 20.974], [9.727, 3.514, 22.645], [1.349, 4.618, 14.793], [2.072, 5.175, 19.315], [10.529, 0.25, 15.827], [9.936, 3.484, 20.448], [4.427, 1.766, 24.614], [2.25, 9.062, 19.123], [0.475, 0.012, 24.231], [4.481, 0.016, 22.65], [9.676, 1.765, 24.605], [3.064, 1.765, 23.134], [8.312, 5.263, 23.122], [9.674, 5.268, 24.601], [6.871, 8.758, 24.65], [3.299, 1.854, 21.045], [1.618, 1.764, 24.658], [5.726, 0.01, 24.235], [4.478, 3.512, 22.65], [1.358, 5.511, 17.306], [8.778, 0.702, 18.63], [7.197, 3.511, 22.843], [4.913, 7.097, 20.576], [5.725, 7.01, 24.228], [0.122, 5.547, 11.855], [5.725, 3.511, 24.236], [8.313, 1.762, 23.127], [0.808, 3.487, 18.717], [3.323, 5.258, 21.002], [1.948, 3.513, 22.844], [8.565, 5.326, 20.966], [5.887, 8.826, 20.82], [9.725, 7.012, 22.638], [7.198, 0.012, 22.84], [1.644, 2.334, 16.299], [4.534, 8.539, 17.624], [7.189, 1.954, 19.33], [0.473, 3.513, 24.233], [10.61, 7.2, 17.434], [3.062, 5.265, 23.128], [1.617, 5.266, 24.652], [9.729, 0.017, 22.643], [0.905, 9.684, 20.327], [4.476, 7.011, 22.644], [6.87, 1.76, 24.654], [4.901, -0.012, 20.559], [0.507, 1.756, 20.578], [1.121, 7.186, 19.414], [9.687, 0.02, 20.498], [5.86, 1.808, 20.832], [3.294, 3.49, 19.059], [0.607, 5.124, 20.734], [5.743, 0.621, 13.43], [0.473, 7.013, 24.225], [8.887, 8.702, 20.92], [1.944, 7.014, 22.833], [4.428, 8.761, 24.6], [8.312, 8.762, 23.12], [7.316, 5.249, 19.219], [3.019, 1.581, 13.74], [7.196, 7.012, 22.833], [1.619, 8.76, 24.65], [9.913, 6.903, 20.556], [9.677, 8.764, 24.595], [4.426, 5.266, 24.605], [6.815, 5.589, 17.061], [1.357, 0.44, 18.021], [3.527, 9.384, 13.133], [6.043, 3.58, 18.947], [6.254, 7.013, 18.96], [3.648, 4.122, 14.247], [8.244, 5.5, 15.892], [9.393, 6.848, 15.965], [9.862, 9.003, 17.839], [8.067, 5.64, 11.483], [5.918, 5.281, 20.783], [8.283, 1.014, 15.477], [6.921, 6.3, 12.692], [1.987, 7.542, 14.76], [9.454, 4.05, 16.223], [3.181, 8.355, 15.875], [8.206, 1.66, 13.058], [9.695, 0.934, 14.132], [2.7, -0.122, 15.766], [7.616, 5.96, 14.304], [8.95, -0.21, 17.047], [5.684, 10.017, 16.988], [1.913, 8.28, 17.253], [6.028, 0.372, 18.675], [5.084, 6.75, 17.501], [3.474, 0.189, 19.15], [3.827, 6.321, 18.75], [4.156, 0.166, 14.235], [6.71, 1.584, 14.579], [6.228, 3.348, 14.404], [2.659, 5.893, 14.372], [2.025, 3.036, 13.557], [0.702, 3.945, 16.543], [5.523, 1.068, 15.939], [4.819, 9.21, 15.342], [9.17, 6.396, 18.731], [1.953, 3.709, 11.826]]}, "run_times": ["melt and quench of 2 cells with the learned potential PET-MAD, 64 runs (180 atoms): 2,387 to 5,662 s each on 4 vCPUs (AMD EPYC, Intel Xeon).", "r²SCAN relaxation, 128 runs (180 atoms): 97 to 650 s each on 16 vCPUs (AMD EPYC, Intel Xeon).", "HSE06 single point, 4 runs (180 atoms): 464 to 600 s each on 16 vCPUs (AMD EPYC)."]}